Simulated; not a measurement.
{"formula": "AgVO3·H2O", "space_group": "Pnma", "property": "point defect", "of": {"defect": "Sr on Ag's site"}, "method": {"name": "r²SCAN+rVV10 supercell at one k-point, searched from several starting structures in PBEsol, corrected for its size, and set against HSE06's band edges", "program": "VASP 6.6.1, with our DFT code for the band edges and the permittivity, and pydefect 0.10.1 for the correction"}, "notes": ["The remaining notes are on the crystal's structure and ground state.", "r²SCAN+rVV10 puts Cu's and Ag's filled d levels too high, so such a compound's gap is typically 0.8 to 1.5 eV too narrow, and can close."], "caution": "Some of these results are doubtful; see the notes after them.", "structure": {"cell": {"a": 6.565, "b": 3.69, "c": 15.382}, "sites": [["Ag", "4c", 0.0861, 0.25, 0.0941], ["V", "4c", 0.3804, 0.25, 0.9387], ["O", "4c", 0.0842, 0.25, 0.4685], ["O", "4c", 0.1243, 0.25, 0.9453], ["O", "4c", 0.1995, 0.25, 0.2282], ["O", "4c", 0.4513, 0.25, 0.8372], ["H", "8d", 0.1427, 0.0449, 0.2608]], "relaxed_in": "r²SCAN+rVV10", "starting_structure": "a measured one from the Crystallography Open Database"}, "values": {"host_band_gap_eV": 3.33, "stable_charges": [1, 0, -1], "transition_levels": [{"charges": "+1/0", "above_valence_band_eV": 2.25, "below_conduction_band_eV": 1.08}, {"charges": "0/-1", "above_valence_band_eV": 2.84, "below_conduction_band_eV": 0.5}], "formation_energy_with_fermi_level_at_valence_band_top_eV": {"+1": -0.86, "0": 1.39, "-1": 4.22}, "formation_energy_with_fermi_level_in_mid_gap_eV": 0.8, "growth_for_these_energies": {"favours_the_defect": "most", "chemical_potentials_from_elements_at_0_K_eV": {"Sr": -6.97, "Ag": 0.0}, "in_equilibrium_with": ["the phases into which the crystal would decompose, in its place", "elemental Ag", "solid AgVO₃ from the Materials Project", "solid SrV₂O₆ from the Materials Project"]}, "unpaired_electrons": {"+1": 0, "0": 1, "-1": 0}, "capture_of_a_carrier": {"charge_before": 0, "captures": "hole", "zero_phonon_line_eV": 2.25, "relaxation_energy_eV": 0.49, "mean_phonon_energy_meV": 109, "huang_rhys_factor": null, "classical_barrier_to_nonradiative_capture_eV": 1.56, "emission_peak_if_radiative_eV": 1.76, "emission_width_at_300_K_eV": 0.55}}, "ground_state": {"method": "r²SCAN+rVV10", "program": "our DFT code", "energy_above_hull_meV_per_atom": 57, "magnetic_order": "none"}, "notes_on_the_results": {"notes": ["Charges from +1 to −1 were calculated, in a supercell of 128 atoms whose images lie 9.9 Å apart. There, at one mean-value k-point, away from Γ, VASP relaxed ten defect structures with PBEsol, and then, with r²SCAN+rVV10, the best at each charge that the defect held. A relaxation stops, often at its first step in the second functional, once it is predicted to gain under 4 meV more in the first or 8 meV in the second, and that gain is counted. One that runs out of steps may have up to 50 meV left. The size correction (after Kumagai and Oba) uses a static permittivity taken as 6.3 to 14.6 by axis. In our DFT code's perturbation theory with r²SCAN a polar vibration is too near zero in frequency to fix the permittivity, and that vibration is taken as real and very soft.", "Aligned by the mean electrostatic potential, HSE06's valence-band top lies 0.73 eV below r²SCAN+rVV10's, and its conduction-band bottom 0.57 eV above r²SCAN+rVV10's, whose gap is 2.04 eV with the supercell's settings. Unless it is said below, a deep level stays put while those edges move, so its depth changes by that edge's shift.", "At a charge of +1, it has 6 O at 2.38 to 2.78 Å, where Ag had 4 O at 2.19 to 2.38 Å, and lies 0.6 Å off the site. At a charge of 0, with one unpaired electron and 69% of the atoms' spin on two V, it has 6 O at 2.40 to 2.69 Å, where Ag had 4 O at 2.19 to 2.38 Å, and lies 0.6 Å off the site. At a charge of −1, it has 6 O at 2.40 to 2.72 Å, where Ag had 4 O at 2.19 to 2.38 Å, and lies 0.6 Å off the site.", "These energies put the crystal 57 meV per atom above its competing phases of other formulas, so it is taken as level with them, which narrows the chemical potentials' range or fixes them.", "At a charge of 0 the defect can capture a hole from the valence-band top, which frees 2.25 eV. The atoms then move, by 2.5 amu^½ Å in mass-weighted distance, and give 0.49 eV to phonons, so the emission peaks at 1.76 eV. Of that relaxation, 0.24 eV is the correction for the cell's size, mostly for the ions' polarisation beyond it. The motion and its forces are only those within the cell. By the forces that set off that motion, the phonons' mean energy is 109 meV, and so the Huang–Rhys factor is 4.5. That makes the band 0.55 eV wide at half its height in the cold, and 0.55 eV at 300 K. The two states' parabolas cross 1.6 eV up, which is the classical barrier to capture without light. Any error in HSE06's gap passes into these energies. Stiff modes rule the phonons' mean energy, and far softer ones the atoms' motion, so that Huang–Rhys factor can't be trusted. The hole is taken from its band's edge, though by this method it first traps itself in this crystal, by 0.59 eV, which would lower the zero-phonon line by as much. In our tests in GaN, this method's emission peaks were 0.15 to 0.9 eV too low.", "H₂ and O₂ are taken as no richer than at 1000 K and 1 bar, and all else is at 0 K. With the Fermi level less than 0.86 eV above the valence-band top its energy is below zero, so it would form until it had pushed the Fermi level back. No growth is in equilibrium with so unstable a crystal. Its own atoms' chemical potentials are on average 0.06 eV higher than those that are used, and one element's may be many times that, which would shift the formation energies, but not the levels.", "The level (0/−1) lies inside r²SCAN's own conduction band, and would leave the gap if it moved with that edge to HSE06's. By this method, the last electron at a charge of −1 is bound hardly more deeply, if at all, than one that traps itself in the perfect crystal, which gains 0.48 eV with its self-interaction avoided. So it may belong or pass to the host, and that charge may not be stable. Only the nearest neighbours are listed, so longer bonds may be left out. In such a compound of V, HSE06's gap may be too wide as well as too narrow, and the levels' depths err with it. The edges' error also passes into the formation energies of charged states, and of those with a shallow or localised carrier.", "The remaining notes are on the crystal's structure and ground state.", "The crystal's relaxation moved far from the starting structure.", "Its volume ends 9% smaller and its cell's a ends 8% shorter than in the measured structure from which it began. The calculation leaves out thermal and zero-point expansion."], "on_the_method": {"known_error": "Twenty donors' levels were 0.15 eV from measured ones on average, but the seven deeper than 0.1 eV were 0.4 off and the worst 1.4; formation energies were 0.5 eV off for Schottky and Frenkel pairs, nearly all in halides, and a like calculation of neutral oxygen vacancies was 0.8 eV off."}}, "run_times": {"this_property": ["Our DFT code, r²SCAN single point (32 atoms, 24 k-points): 12 s on 4 vCPUs (AMD EPYC).", "Our DFT code, r²SCAN single point (32 atoms, 108 k-points): 17 s on 16 vCPUs (AMD EPYC).", "Our DFT code, r²SCAN single point with band energies, 3 runs (32 atoms, 24 k-points): from 10 s (bands at 25 k-points) to 14 s (bands at 36 k-points) on 16 vCPUs (AMD EPYC), summing to 38 s.", "Our DFT code, HSE06 single point with band energies (32 atoms, 24 k-points, bands at 3 k-points): 2.7 min on 16 vCPUs (AMD EPYC).", "Our DFT code, r²SCAN single point with band energies (32 atoms, 64 k-points, bands at 4 k-points): 9 s on 16 vCPUs (AMD EPYC).", "Our DFT code, r²SCAN DFPT Γ-point phonons, permittivity and Born charges with their ground state (32 atoms, 40 k-points, further k-points of its own for the field's response): 76 s on 16 vCPUs (AMD EPYC).", "pydefect, finite-size charge corrections, 12 runs: 2 to 3 s each on 4 vCPUs (AMD EPYC), summing to 33 s.", "Its runs, timed or not, include those on the perfect crystal, and any on an element, but not those behind its hull of competing phases."]}}